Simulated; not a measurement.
{"formula": "BaCu3Se3", "space_group": "Pm-3n", "property": "relaxed structure and formation energy", "method": {"name": "r²SCAN", "program": "dft", "known_error": "On compounds other than oxides and halides in our tests, it missed measured formation enthalpies by 0.06 eV per atom and volumes by 1.6% on average. Its competing phases and elements may have used any of our builds. Put on one zero, their energies agreed within 0.13 meV per atom in nine of ten, but about one magnetic run in fifty ended in another state."}, "notes": ["A learned potential took the relaxation's first steps, and DFT finished it. No distortion of lower symmetry was looked for, except any that an order of spins or orbitals brings, so the crystal may be unstable against one.", "The hull is built from a list of measured and predicted phases of these elements, in the same method. Most of those were relaxed by a learned potential and then loosely by DFT, which in a few left the potential's cell as it was.", "In our tests the cohesive energies of 22 transition metals missed by 0.4 eV per atom on average, and a compound carries its elements' errors in proportion.", "The states at the Fermi level are averaged over about 0.1 eV.", "The formation energy is relative to bcc Ba, fcc Cu and trigonal Se.", "Our list of phases has no other structure of this formula, so none was compared."], "structure": {"cell": {"a": 6.778}, "sites": [["Ba", "2a", 0, 0, 0], ["Cu", "6c", 0.25, 0, 0.5], ["Se", "6d", 0.25, 0.5, 0]], "relaxed_in": "r²SCAN", "before_relaxation": {"source": "a calculated one from the Alexandria database", "space_group": "Pm-3n", "cell": {"a": 6.842}, "sites": [["Ba", "2a", 0, 0, 0], ["Cu", "6c", 0.25, 0, 0.5], ["Se", "6d", 0.25, 0.5, 0]]}}, "values": {"formation_energy_eV_per_atom": -0.803, "energy_above_hull_meV_per_atom": 16, "cohesive_energy_eV_per_atom": 3.85, "band_gap_eV": 0.0, "states_at_fermi_level_per_eV_per_atom": 0.24, "unenhanced_sommerfeld_coefficient_mJ_per_K2_per_mol_of_atoms": 0.57, "density_g_per_cm3": 6.03, "volume_Å3_per_atom": 22.24, "magnetic_order": "none", "dimensions_of_bonding": 3, "is_polar": false, "nearest_neighbours_Å": {"Cu–Se": 2.4, "Ba–Cu": 3.79}, "neighbours": {"Ba": "12 Cu at 3.79 Å and 12 Se at 3.79 Å [BaSe₁₂ icosahedron]", "Cu": "4 Se at 2.40 Å, 2 Cu at 3.39 Å and 4 Ba at 3.79 Å [CuSe₄ tetrahedron, angles 90 to 120°]", "Se": "4 Cu at 2.40 Å and 4 Ba at 3.79 Å"}, "lowest_mixture_of_other_formulas": [{"formula": "Cu3Se2", "space_group": "P-42_1m", "share_of_atoms": 0.714, "formation_energy_eV_per_atom": -0.191, "structure_is_from": "the Materials Project"}, {"formula": "BaSe", "space_group": "Fm-3m", "share_of_atoms": 0.286, "formation_energy_eV_per_atom": -2.389, "structure_is_from": "the Materials Project"}], "energy_above_that_mixture_meV_per_atom": 16}, "notes_on_the_results": {"notes": ["Through its 12 Se, Ba shares faces with 8 Ba and 12 Cu, edges with 6 Ba, and corners with 12 Cu. Through its 4 Se, Cu shares faces with 4 Ba, edges with 2 Cu, and corners with 4 Ba and 8 Cu (Cu–Se–Cu 120°).", "The relaxed crystal is itself among the listed phases, one from Alexandria.", "No lower state came from starting with parallel spins.", "Its electrons could fill whole bands, but these overlap the next by at least 1.83 eV."]}, "run_times": {"relaxation_and_ground_state": ["The learned potential PET-MAD, first guess at the structure, which DFT may not use (14 atoms): 14 s on 4 vCPUs (AMD EPYC).", "r²SCAN single point, 5 runs (14 atoms): from 10 s (108 k-points, light settings) to 25 s (500 k-points) on 4 vCPUs (AMD EPYC), summing to 78 s.", "r²SCAN relaxation (14 atoms, 128 k-points, 4 steps): 10 s on 16 vCPUs (AMD EPYC).", "r²SCAN single point with band energies, 2 runs (14 atoms, 128 k-points, bands at 48 k-points): 12 to 14 s each on 16 vCPUs (AMD EPYC).", "Together these used 16 vCPU-minutes."]}}